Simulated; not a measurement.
{"formula": "Li2S", "space_group": "Fm-3m", "property": "the cohesive energy", "method": {"name": "diffusion Monte Carlo on cohesion, starting from the crystal as relaxed in r²SCAN", "program": "QMCPACK 4.4.0; Quantum ESPRESSO 7.5", "as_run": ["QMCPACK calculated the energy by diffusion Monte Carlo, with the nodes of LDA's orbitals, for the structure that r²SCAN relaxed, and moved no atom."], "by_quantity": ["cohesive energy: diffusion Monte Carlo"], "in_general": "Fixed-node diffusion Monte Carlo on LDA's orbitals with ccECP pseudopotentials, extrapolated from two supercells and two time steps, without vibrations or spin–orbit coupling. In our tests this set-up missed twelve simple crystals' measurements without zero-point energy (Goldzak et al., 2022) by 0.05 eV per atom on average and 0.12 at most. r²SCAN's average was 0.06. This set-up missed some compounds of Ti or later groups' metals by up to 0.8. Quantum ESPRESSO gives the crystal's orbitals and size corrections, and QMCPACK its energy. The free atoms are QMCPACK's on PySCF's orbitals, or PySCF's alone for H, Li, Be, Na and Mg. Our own scripts extrapolate the energies.", "caveats": ["The error is that of the walks' statistics and of the extrapolation from two supercells to an endless crystal, with an allowance for the fixed nodes and the pseudopotentials. That allowance, 0.06 eV per atom, mostly cancels between two forms of one formula. But a run scatters by about 0.02, or about its statistical error where that is larger, and such scatter doesn't cancel."]}, "notes": ["QMCPACK calculated the energy by diffusion Monte Carlo, with the nodes of LDA's orbitals, for the structure that r²SCAN relaxed, and moved no atom.", "The error is that of the walks' statistics and of the extrapolation from two supercells to an endless crystal, with an allowance for the fixed nodes and the pseudopotentials. That allowance, 0.06 eV per atom, mostly cancels between two forms of one formula. But a run scatters by about 0.02, or about its statistical error where that is larger, and such scatter doesn't cancel. The statistical error is a chosen aim, which longer walks would lower."], "structure": {"cell": {"a": 5.69}, "sites": [["Li", "8c", 0.25, 0.25, 0.25], ["S", "4a", 0, 0, 0]], "relaxed_in": "r²SCAN", "starting_structure": "a measured one from the Crystallography Open Database"}, "values": {"cohesive_energy_by_diffusion_Monte_Carlo_in_eV_per_atom": 3.58, "correction_by_diffusion_Monte_Carlo_to_the_cohesive_energy_in_eV_per_atom": 0.03}, "notes_on_the_results": {"notes": ["Cohesive energy by diffusion Monte Carlo: 3.58 ± 0.07 eV per atom, from free atoms with the same pseudopotentials, without zero-point motion.", "r²SCAN itself gives 3.55 eV per atom, so the correction by diffusion Monte Carlo is 0.03 ± 0.07.", "The walks were in supercells of 24 and 90 atoms at a time step of 0.025 Ha⁻¹, and in the smaller at 0.05 too. Their cohesive energies were first corrected in LDA, by +0.004 and −0.004 eV per atom for their k-points, and by −0.203 and −0.054 for their size, after Kwee, Zhang and Krakauer (2008). The extrapolation to an endless crystal then changes the larger's by +0.007, and that to no time step by −0.009. The walks' statistics alone give an error of 0.012."], "on_the_method": {"uncertainty_of_the_calculation": {"cohesive energy": "0.07 eV per atom"}}}, "run_times": {"this_calculation": ["Quantum ESPRESSO, LDA ground states without and with the KZK finite-size correction (3 atoms, 288 k-points, 110 Ry cutoff): 9 s on 16 vCPUs (Intel Xeon)."]}}